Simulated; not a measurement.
{"material": "amorphous SiO₂/largely crystalline HfO₂ with an oxide layer of 50% Ce and 50% Gd, at 10.9×10¹⁴ cations/cm²", "family": "thinner and thicker dipole layers between amorphous silica and largely crystalline hafnia", "design": {"dopant": "Ce", "codopant": "Gd", "share": 50, "cations": 12}, "added_cations_1e14_per_cm2": {"Ce": 5.44, "Gd": 5.44}, "method": "Learned potentials made this structure. NEP89 quenched the two films, and PET-MAD relaxed them, and then, with every mass set to 25 u, melted the middle of the stack at 5000 K, held it at 3200 K for 4.5 ps, cooled it to 1400 K in 9 ps and then to 100 K, and relaxed it. r²SCAN in VASP at 420 eV (PAW, Γ point, dipole correction) then relaxed it for up to 12 steps, towards 0.12 eV/Å. Atoms tagged 0 stayed where the potentials put them, and those tagged 2 moved as one body. A threshold shift is the vacuum step of a blank, which is the same stack with a layer of HfO₂, less this stack's. The learned potential is poor for open 4f shells, so it melted Y in place of Gd, and only the DFT relaxation tells the two apart. There Gd is trivalent, with its 4f electrons held in the core, so their levels are left out of the gap. Our DFT code has no PAW file of Eu, Gd or Yb with 4f in the core, so VASP calculated these cells. The undoped ones are our DFT code's. The blank's layer has as many cations as this one. What HSE06 adds to the blank is taken from a blank with eight. No cell was tested for whether bonds still join the silica to the hafnia.", "check_against_measurements": "At this dose the method failed its check. With La, Al and Y, mean shifts from the blank were 0.37 V off, where predicting no shift gives 0.29, though the three came out in the measured order. From the stack with no layer, which wasn't the check's zero, they were 0.20 V off. The measured values were interpolated or scaled from other doses, and the other elements and quantities are unchecked at this one. No measured shift was compared for Ce. Measured with Gd alone, in other stacks: about −0.35 V from a cap of unknown dose, though +0.11 V without the gate's silicon overlayer (Caraveo-Frescas et al., Applied Physics Letters, 2012).", "limits": "There is no silicon channel, gate metal or fixed charge, and the layer was put at the interface by hand. The potentials have no explicit long-range electrostatics. PET-MAD's energies favour large dipoles more than r²SCAN's do, so it probably exaggerates differences between layers. The slab's free faces can set its gap. The melt's height is fixed by an assumed volume for each oxide, which the added thickness mostly repeats.", "note": "This is one small glass. Its step scatters from glass to glass by 0.6 to 1.2 V, depending on the layer, so only the mean of many is a prediction. A state's shares are of its weight inside VASP's PAW spheres, and another division would give other shares.", "zero_of_the_shifts": "The blank only adds HfO₂ to HfO₂, which should shift nothing, yet its vacuum step lies 0.41 ± 0.05 V from that of the stack with no layer, for an unknown cause. So the zero of these shifts is unsure by about that much, and those from the blank were mostly more negative than the measured ones.", "threshold_shift_of_all_cells_V": {"mean": -0.702, "standard_error": 0.07, "cells": 125, "mean_from_the_stack_with_no_layer": -0.285}, "r2SCAN": {"vacuum_step_hafnia_less_silica_eV": -0.403, "slab_gap_eV": 1.222, "highest_filled_state_shares": {"Si": 0.0, "O": 0.91, "Hf": 0.07, "Ce": 0.02, "Gd": 0.01}, "lowest_empty_state_shares": {"Si": 0.0, "O": 0.01, "Hf": 0.0, "Ce": 0.99, "Gd": 0.0}, "threshold_shift_V": -1.284, "largest_force_left_eV_per_angstrom": 0.136, "dopants": {"Ce": {"effective_coordination_number": 5.61, "oxygen_bond_angstrom": 2.26, "share_of_its_oxygens_on_Si": 0.31, "share_of_its_oxygens_on_Hf": 0.59}, "Gd": {"effective_coordination_number": 5.47, "oxygen_bond_angstrom": 2.287, "share_of_its_oxygens_on_Si": 0.32, "share_of_its_oxygens_on_Hf": 0.65}}, "Si_O_Si_bridges": 41, "oxygens_on_one_Si": 14, "O_O_bonds": 0}, "structure_from_the_learned_potentials": {"cell_angstrom": [10.5, 10.5, 31.0], "elements": "Si O Si O O O O O O Si O O O O Si Si O Si O Si O O O O Si O Si Si O O Si O O Si Si Si O O O Si O Si O O O Si Si Si Si O O O O O O O O O O O Si Si O O Si O O Si O O O O Hf O O O O O O O O O O O Hf Hf Hf O Hf O O O O O Hf Hf O O Hf O Hf O O O Hf O O O O Hf Hf O O Hf O O O O Hf Hf O O Hf Hf O O Hf O O Hf O O O Hf Hf O O O Hf O Hf O Hf O O O O O Ce Gd O Ce Gd Ce O Ce Ce O O Gd O O Gd O O O O Ce O Gd O O O O O Gd O", "tags": "111010101100101011100001100001100000100110101101111001101110001000011100111121222112111212221112212122221211222122212111211211122111122112212222111111111111111111111111111111111", "positions_angstrom": [[7.87, 10.338, 12.996], [9.576, 2.968, 12.392], [2.748, 8.348, 11.827], [9.895, 1.526, 6.29], [7.554, 6.329, 12.688], [2.95, 8.216, 5.568], [0.536, 4.175, 14.68], [3.954, 6.67, 8.992], [7.875, 1.216, 12.056], [8.918, 2.175, 11.15], [7.539, 0.433, 5.521], [5.524, 9.154, 5.492], [1.387, 7.261, 11.858], [8.316, 4.594, 7.933], [6.905, 8.907, 10.785], [4.426, 3.384, 8.815], [3.378, 2.462, 12.977], [7.313, 4.222, 9.164], [1.902, 2.366, 10.718], [0.412, 2.685, 6.832], [1.203, 8.597, 7.479], [1.874, 0.763, 8.457], [1.94, 2.366, 6.416], [7.216, 5.422, 10.25], [8.172, 6.312, 11.198], [10.326, 4.081, 6.268], [7.068, 9.426, 5.963], [8.041, 10.284, 8.562], [0.317, 2.795, 8.461], [5.562, 8.419, 10.088], [3.754, 3.066, 14.527], [9.375, 7.399, 7.513], [2.1, 6.208, 7.062], [9.219, 7.242, 5.896], [4.06, 9.236, 6.222], [2.875, 1.327, 7.267], [0.41, 9.709, 15.414], [3.12, 4.274, 8.487], [8.546, 5.795, 5.57], [6.278, 1.313, 18.072], [5.265, 2.902, 15.142], [1.636, 7.568, 6.289], [7.487, 10.214, 10.035], [5.764, 4.244, 8.462], [7.974, 3.009, 10.077], [3.122, 3.196, 11.49], [8.265, 1.59, 6.398], [4.21, 8.242, 9.244], [0.519, 6.754, 10.551], [4.382, 3.063, 10.426], [6.773, 9.32, 12.333], [0.289, 7.352, 5.363], [3.415, 0.221, 6.223], [9.748, 5.912, 11.076], [3.045, 8.759, 10.27], [9.588, 9.929, 8.226], [4.687, 1.208, 17.747], [2.792, 4.713, 11.889], [7.762, 8.435, 21.958], [7.849, 1.303, 7.977], [10.303, 8.498, 8.276], [2.657, 5.803, 8.536], [1.421, 5.893, 9.565], [7.112, 9.356, 7.595], [8.732, 4.411, 6.389], [4.313, 8.902, 7.773], [8.168, 8.371, 5.361], [0.963, 1.751, 9.526], [10.094, 1.299, 10.355], [0.073, 8.107, 9.807], [4.19, 2.051, 7.913], [7.878, 3.098, 5.896], [8.225, 6.331, 14.686], [7.574, 0.762, 22.0], [7.907, 5.262, 17.969], [9.991, 1.297, 17.486], [0.73, 4.288, 25.638], [9.269, 3.399, 19.491], [4.231, 4.288, 25.638], [0.731, 9.537, 25.638], [9.483, 1.879, 23.629], [5.619, 8.774, 20.292], [3.594, 4.712, 14.449], [7.731, 9.536, 25.638], [9.383, 7.242, 21.462], [7.69, 4.684, 20.107], [6.123, 7.27, 21.516], [4.232, 9.537, 25.638], [4.304, 4.777, 20.122], [5.982, 9.854, 23.818], [5.98, 1.881, 23.629], [9.482, 9.854, 23.818], [7.73, 5.88, 21.874], [5.99, 3.566, 19.866], [0.476, 8.695, 13.707], [2.48, 8.386, 25.209], [4.228, 7.097, 25.576], [6.015, 6.038, 19.932], [9.482, 3.137, 25.211], [7.718, 3.313, 21.651], [4.232, 5.722, 24.108], [7.733, 4.287, 25.639], [7.734, 7.095, 25.579], [4.233, 1.847, 25.585], [1.267, 8.265, 16.767], [2.481, 4.606, 23.82], [0.448, 6.576, 17.413], [7.343, 0.322, 14.435], [9.482, 4.601, 23.816], [5.982, 3.136, 25.212], [9.482, 8.386, 25.209], [0.672, 5.96, 22.01], [0.731, 7.095, 25.582], [4.233, 0.475, 24.113], [2.476, 7.132, 23.624], [4.28, 3.43, 21.749], [0.732, 1.846, 25.584], [2.46, 9.128, 18.045], [5.962, 2.206, 21.502], [9.112, 7.004, 18.036], [2.483, 1.884, 23.63], [9.666, 5.849, 19.896], [0.858, 4.603, 19.888], [2.481, 3.138, 25.213], [8.377, 7.607, 16.205], [9.991, 6.932, 13.853], [2.257, 7.22, 21.516], [5.983, 4.604, 23.82], [5.982, 7.13, 23.626], [2.565, 2.081, 21.45], [4.22, 6.28, 21.873], [2.899, 8.948, 20.764], [2.422, 5.976, 19.947], [7.733, 0.472, 24.111], [0.731, 5.724, 24.108], [8.48, 7.961, 19.634], [7.054, 2.558, 17.36], [7.731, 1.845, 25.58], [0.733, 0.474, 24.112], [6.132, 6.115, 14.944], [7.734, 5.721, 24.109], [9.485, 7.129, 23.626], [5.981, 8.387, 25.208], [2.482, 9.858, 23.821], [8.051, 7.806, 10.602], [10.141, 9.008, 17.834], [4.278, 4.424, 17.976], [6.176, 1.073, 19.734], [5.174, 5.713, 13.075], [0.847, 9.94, 19.726], [3.904, 7.477, 12.516], [7.393, 2.674, 14.076], [6.041, 4.555, 16.761], [8.932, 10.367, 16.409], [8.135, 4.444, 15.346], [4.107, 10.032, 19.485], [9.495, 3.321, 17.196], [4.262, 0.826, 21.809], [2.452, 1.017, 19.603], [2.925, 2.672, 17.764], [6.218, 3.909, 12.826], [2.616, 2.393, 15.464], [7.601, 9.868, 20.245], [0.495, 8.344, 21.13], [7.157, 10.452, 17.766], [9.464, 0.435, 19.992], [0.928, 0.744, 21.92], [9.501, 2.006, 21.378], [2.722, 3.455, 19.844], [1.634, 5.671, 13.78], [0.817, 3.316, 21.411], [9.279, 1.95, 15.145], [9.362, 9.735, 13.059], [0.931, 3.803, 17.994], [2.025, 9.521, 12.655], [0.597, 2.291, 14.006], [1.833, 7.584, 14.913]]}, "structure_after_r2SCAN": {"cell_angstrom": [10.5, 10.5, 31.0], "elements": "Si O Si O O O O O O Si O O O O Si Si O Si O Si O O O O Si O Si Si O O Si O O Si Si Si O O O Si O Si O O O Si Si Si Si O O O O O O O O O O O Si Si O O Si O O Si O O O O Hf O O O O O O O O O O O Hf Hf Hf O Hf O O O O O Hf Hf O O Hf O Hf O O O Hf O O O O Hf Hf O O Hf O O O O Hf Hf O O Hf Hf O O Hf O O Hf O O O Hf Hf O O O Hf O Hf O Hf O O O O O Ce Gd O Ce Gd Ce O Ce Ce O O Gd O O Gd O O O O Ce O Gd O O O O O Gd O", "tags": "111010101100101011100001100001100000100110101101111001101110001000011100111121222112111212221112212122221211222122212111211211122111122112212222111111111111111111111111111111111", "positions_angstrom": [[7.79, 10.377, 12.965], [9.719, 2.932, 12.359], [2.696, 8.37, 11.761], [9.895, 1.526, 6.29], [7.456, 6.423, 12.604], [2.95, 8.216, 5.568], [0.504, 4.022, 14.908], [3.954, 6.67, 8.992], [7.888, 1.258, 12.035], [8.972, 2.186, 11.142], [7.539, 0.433, 5.521], [5.524, 9.154, 5.492], [1.357, 7.258, 11.831], [8.316, 4.594, 7.933], [6.866, 8.948, 10.757], [4.426, 3.384, 8.815], [3.441, 2.449, 12.879], [7.315, 4.224, 9.161], [1.901, 2.326, 10.682], [0.412, 2.685, 6.832], [1.203, 8.597, 7.479], [1.874, 0.763, 8.457], [1.94, 2.366, 6.416], [7.195, 5.463, 10.194], [8.127, 6.366, 11.138], [10.326, 4.081, 6.268], [7.068, 9.426, 5.963], [8.041, 10.284, 8.562], [0.317, 2.795, 8.461], [5.531, 8.436, 10.073], [3.752, 3.06, 14.408], [9.375, 7.399, 7.513], [2.1, 6.208, 7.062], [9.219, 7.242, 5.896], [4.06, 9.236, 6.222], [2.875, 1.327, 7.267], [0.409, 9.832, 15.173], [3.12, 4.274, 8.487], [8.546, 5.795, 5.57], [6.249, 1.464, 17.767], [5.269, 2.952, 14.995], [1.636, 7.568, 6.289], [7.447, 10.258, 10.019], [5.764, 4.244, 8.462], [8.013, 3.048, 10.096], [3.079, 3.189, 11.444], [8.265, 1.59, 6.398], [4.188, 8.246, 9.233], [0.494, 6.739, 10.528], [4.367, 3.095, 10.419], [6.688, 9.371, 12.296], [0.289, 7.352, 5.363], [3.415, 0.221, 6.223], [9.697, 5.927, 11.038], [2.984, 8.77, 10.202], [9.588, 9.929, 8.226], [4.664, 1.382, 17.441], [2.653, 4.68, 11.863], [7.728, 8.629, 21.664], [7.849, 1.303, 7.977], [10.303, 8.498, 8.276], [2.657, 5.803, 8.536], [1.406, 5.89, 9.546], [7.112, 9.356, 7.595], [8.732, 4.411, 6.389], [4.313, 8.902, 7.773], [8.168, 8.371, 5.361], [0.95, 1.726, 9.509], [10.081, 1.252, 10.316], [0.064, 8.109, 9.805], [4.19, 2.051, 7.913], [7.878, 3.098, 5.896], [8.104, 6.464, 14.562], [7.548, 0.995, 21.677], [7.903, 5.474, 17.668], [10.43, 1.537, 17.018], [0.693, 4.507, 25.296], [9.146, 3.565, 19.175], [4.195, 4.507, 25.296], [0.694, 9.756, 25.297], [9.446, 2.098, 23.287], [5.574, 8.961, 20.002], [3.515, 4.7, 14.383], [7.695, 9.755, 25.296], [9.34, 7.441, 21.163], [7.647, 4.886, 19.809], [6.095, 7.465, 21.202], [4.196, 9.756, 25.297], [4.268, 5.0, 19.83], [5.945, 10.073, 23.477], [5.943, 2.1, 23.287], [9.446, 10.073, 23.476], [7.699, 6.096, 21.547], [5.96, 3.783, 19.453], [0.402, 8.673, 13.552], [2.444, 8.605, 24.868], [4.191, 7.316, 25.234], [5.982, 6.237, 19.606], [9.446, 3.356, 24.869], [7.63, 3.553, 21.341], [4.195, 5.941, 23.766], [7.697, 4.506, 25.297], [7.697, 7.314, 25.237], [4.196, 2.066, 25.244], [1.287, 8.441, 16.554], [2.444, 4.825, 23.478], [0.442, 6.754, 17.144], [7.246, 0.387, 14.384], [9.446, 4.82, 23.474], [5.945, 3.356, 24.87], [9.446, 8.605, 24.868], [0.674, 6.16, 21.657], [0.695, 7.314, 25.241], [4.196, 0.694, 23.771], [2.439, 7.351, 23.283], [4.302, 3.656, 21.428], [0.696, 2.065, 25.243], [2.473, 9.337, 17.795], [5.93, 2.428, 21.181], [9.118, 7.166, 17.79], [2.447, 2.103, 23.289], [9.625, 6.024, 19.604], [0.879, 4.899, 19.725], [2.445, 3.358, 24.872], [8.358, 7.819, 15.99], [9.926, 6.893, 13.745], [2.245, 7.473, 21.214], [5.946, 4.823, 23.479], [5.946, 7.349, 23.285], [2.52, 2.316, 21.176], [4.192, 6.494, 21.551], [2.85, 9.221, 20.539], [2.423, 6.25, 19.641], [7.696, 0.691, 23.77], [0.694, 5.943, 23.767], [8.451, 8.134, 19.346], [7.096, 2.648, 17.034], [7.695, 2.064, 25.239], [0.696, 0.693, 23.77], [6.046, 6.201, 14.859], [7.697, 5.94, 23.768], [9.448, 7.348, 23.285], [5.945, 8.606, 24.867], [2.446, 10.077, 23.48], [8.028, 7.861, 10.544], [10.154, 9.156, 17.597], [4.117, 4.619, 17.732], [6.138, 1.287, 19.43], [5.079, 5.738, 13.001], [0.818, 10.189, 19.465], [3.893, 7.526, 12.406], [7.334, 2.744, 14.006], [5.98, 4.669, 16.684], [8.97, 10.539, 16.3], [8.147, 4.561, 15.106], [4.086, 10.263, 19.228], [9.579, 3.547, 16.931], [4.227, 1.056, 21.482], [2.443, 1.284, 19.325], [2.768, 2.809, 17.581], [6.168, 3.999, 12.693], [2.64, 2.306, 15.303], [7.573, 10.067, 19.952], [0.453, 8.528, 20.826], [7.108, 10.573, 17.502], [9.401, 0.709, 19.551], [0.886, 0.961, 21.569], [9.447, 2.239, 21.051], [2.659, 3.726, 19.657], [1.46, 5.588, 13.806], [0.759, 3.531, 21.163], [9.127, 1.964, 14.998], [9.245, 9.689, 13.016], [0.896, 4.114, 17.84], [1.94, 9.552, 12.544], [0.621, 2.084, 14.12], [1.772, 7.636, 14.727]]}, "run_times": ["melt and quench of 2 cells with the learned potential PET-MAD, 64 runs (177 atoms): 2,506 to 5,642 s each on 4 vCPUs (AMD EPYC, Intel Xeon).", "r²SCAN relaxation in VASP, 128 runs (177 atoms): 2,319 to 20,330 s each on 16 vCPUs (AMD EPYC, Intel Xeon).", "HSE06 single point in VASP, 4 runs (177 atoms): 1,984 to 5,320 s each on 16 vCPUs (AMD EPYC)."]}